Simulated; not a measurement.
{"formula": "YSc3Ga2", "space_group": "Pmc2_1", "property": "magnetic ordering temperature, exchange couplings and magnons", "method": {"name": "r²SCAN linear response, with a classical Monte Carlo", "program": "The DFT code and UppASD 6.0.2"}, "notes": ["The spins are turned slightly, with all the electrons free to relax, and the energy is mapped on E = −Σ J e·e over pairs of unit vectors, so a positive J favours parallel spins.", "The Curie–Weiss temperature is much rougher than an ordering temperature, and can have the wrong sign where couplings compete.", "A coupling's neighbours are the number of such pairs that an atom of its first site has, on average.", "An element's sites are numbered as they come in the structure.", "The remaining notes are on the crystal's structure and ground state.", "r²SCAN can give a metal moments that are too large, or that the real one lacks, and can choose the wrong order."], "caution": "The crystal's structure or ground state is in some doubt; see the notes after the results.", "structure": {"cell": {"a": 4.175, "b": 8.719, "c": 7.494}, "sites": [["Y", "2a", 0, 0.0844, 0], ["Sc", "2a", 0, 0.3205, 0.3928], ["Sc", "2b", 0.5, 0.1918, 0.6697], ["Sc", "2b", 0.5, 0.4201, 0.0616], ["Ga", "2a", 0, 0.384, 0.7695], ["Ga", "2b", 0.5, 0.1219, 0.2927]], "relaxed_in": "r²SCAN", "starting_structure": "a calculated one from the Alexandria database"}, "values": {"curie_temperature_K": 288, "mean_field_temperature_K": 352, "curie_weiss_temperature_K": 348, "model_keeps_the_order": true, "magnon_bandwidth_meV": 222, "spin_wave_stiffness_meV_Å2": 676, "exchange_stiffness_pJ_per_m": 4.4, "mean_spins_with_what_they_induce_μB": {"Sc2": 0.84, "Sc3": 1.36}, "chief_couplings": [{"pair": "Sc2–Sc3", "distance_Å": 3.48, "neighbours": 1, "J_meV": 12.0}, {"pair": "Sc2–Sc3", "distance_Å": 3.55, "neighbours": 1, "J_meV": 12.8}, {"pair": "Sc2–Sc3", "distance_Å": 4.97, "neighbours": 1, "J_meV": 3.8}, {"pair": "Sc2–Sc3", "distance_Å": 5.4, "neighbours": 1, "J_meV": 3.7}, {"pair": "Sc2–Sc3", "distance_Å": 6.82, "neighbours": 2, "J_meV": 2.0}, {"pair": "Sc3–Sc3", "distance_Å": 4.0, "neighbours": 2, "J_meV": 6.8}, {"pair": "Sc3–Sc3", "distance_Å": 4.18, "neighbours": 2, "J_meV": 11.2}, {"pair": "Sc2–Sc2", "distance_Å": 4.18, "neighbours": 2, "J_meV": 4.1}]}, "ground_state": {"method": "r²SCAN", "program": "dft", "energy_above_hull_meV_per_atom": 30, "magnetic_order": "ferromagnetic"}, "notes_on_the_results": {"notes": ["In this calculation it is a metal. The moments on Y (0.49 μB) and Sc1 (0.49 μB) count as induced, and not as spins. Induced moments are by Hirshfeld's partitioning.", "All of one atom's couplings add up to: Sc2 +72.7, Sc3 +105 meV. The model fades them out between 12 and 24 Å, and each sum is of the faded ones, though the chief couplings are given whole. Couplings that aren't listed change these sums markedly.", "In the model this order is stable against every small turn, so no spiral, canting or other order lies lower.", "Pairs with the small moments of Sc2 carry 71% of the couplings. Such moments change their size as they turn, which the model leaves out, so the temperatures are rough.", "The magnons are from linear spin-wave theory without anisotropy. Their stiffness is the geometric mean of three principal values that run from 430 to 1000 meV Å². The higher magnons would be broadened by the electrons' spin flips.", "The response is on a k-mesh of 448 points, with a smearing of 0.1 eV.", "A metal's distant couplings converge slowly. In our test on 142 metals of up to 16 atoms, by the force theorem, a k-mesh 1.5 times as fine, with the couplings faded out by 36 Å, changed the mean-field temperature by a median 1%. It changed those stiffnesses and magnon speeds that we would give as values by a median 3%, and one in ten by over 14%, and it reversed the order's stability against small turns in 9 of the metals.", "The remaining notes are on the crystal's structure and ground state.", "The crystal's relaxation moved far from the starting structure."]}, "run_times": {"this_property": ["r²SCAN single point (12 atoms, 60 k-points, spin-polarised, light settings): 18 s on 4 vCPUs (AMD EPYC).", "r²SCAN single point with exchange couplings (12 atoms, 448 k-points, spin-polarised): 12 min on 60 vCPUs (Intel Xeon).", "UppASD, classical Heisenberg Monte Carlo temperature scan with the model's ground state and spin waves (4 spins and 1,708 couplings per cell, supercells of some thousands of spins): 5.5 min on 2 vCPUs (AMD EPYC).", "Together these used 13 vCPU-hours."]}}